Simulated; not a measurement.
{"formula": "Sc3Hf2Co2", "space_group": "C2/m", "property": "orbital make-up of the electronic states", "method": {"name": "r²SCAN, with Löwdin's projections of the states", "program": "our DFT code", "known_error": "In our tests on 61 crystals, our DFT code and VASP agreed within 0.05 eV on a centre and 1 point on a share nine times in ten, but another choice of orbitals often changes a share by 10 to 60% of itself, and typically moves a centre by 0.1 eV, or by 0.3 for an early metal's d and 0.7 for a metal's p."}, "notes": ["Our DFT code projects the states on free atoms' orbitals, made orthogonal by Löwdin's method, and our own script averages over energy, so counts and shares are approximate.", "A shell's centre is the mean energy of the middle 80% of its filled states, over all its element's atoms, and its marks are the means around their 10% and 90% points. Its count includes its share of the bonds, so a formally empty shell has one too.", "Energies are from the Fermi level, and states are counted down to −12 eV, or −17 for Sc 3d and Hf 5d. A shell may have gaps between its marks, so its centre is a mean and needn't be a level. Weight in a distant band can pull a mark far out, and the centre too.", "Densities of states are of both spins, and are converged to about 5%, except beside narrow peaks and in dips. Those at the Fermi level are averaged over about 0.1 eV, so beside a steep edge they take in its tail.", "The rest of the states lies in shells that aren't named, such as most elements' outer s, or in no orbital, as between the atoms. Most metals' empty p shells aren't projected on, so their neighbours' counts and shares take in part of that weight.", "The d shell of Sc is wide enough to take in part of the neighbours' states, so its weight in the filled states and at the Fermi level can be too high.", "These states are calculated without spin–orbit coupling, which would split Hf 5d.", "The remaining notes are on the crystal's structure and ground state.", "r²SCAN puts the magnetic metals Cr, Fe and Co too low in energy beside many of their compounds, so one that has been made can seem unstable, most of all where that element is among its competing phases.", "r²SCAN can give a metal moments that are too large, or that the real one lacks, and can choose the wrong order."], "values": {"filled_shells": {"Sc 3d": {"electrons_per_atom": 1.9, "centre_eV": -1.48, "lower_mark_eV": -3.1, "upper_mark_eV": -0.3}, "Hf 5d": {"electrons_per_atom": 3.1, "centre_eV": -1.68, "lower_mark_eV": -3.3, "upper_mark_eV": -0.3}, "Co 3d": {"electrons_per_atom": 7.9, "centre_eV": -2.0, "lower_mark_eV": -2.9, "upper_mark_eV": -1.1}}, "states_at_the_fermi_level_per_eV_per_atom": 0.79, "mean_states_per_eV_per_atom_in_ranges_from_the_fermi_level": {"−1.5 to 0 eV": 1.04, "−0.3 to 0 eV": 0.91, "0 to 0.3 eV": 0.88, "0 to 1.5 eV": 0.93}, "shares_at_the_fermi_level_percent": {"Hf 5d": 36, "Sc 3d": 32, "Co 3d": 11, "the rest": 21}, "states_at_the_fermi_level_per_eV_per_atom_of_its_element": {"Sc 3d": 0.58, "Hf 5d": 0.99, "Co 3d": 0.32}}, "structure": {"cell": {"a": 11.067, "b": 3.223, "c": 8.36, "beta": 115.56}, "sites": [["Sc", "2a", 0, 0, 0], ["Sc", "4i", 0.1156, 0, 0.4353], ["Hf", "4i", 0.3338, 0, 0.1811], ["Co", "4i", 0.3187, 0, 0.7643]], "relaxed_in": "r²SCAN", "starting_structure": "a calculated one from the Alexandria database"}, "ground_state": {"method": "r²SCAN", "program": "our DFT code", "energy_above_hull_meV_per_atom": 105, "magnetic_order": "antiferromagnetic"}, "notes_on_the_results": {"notes": ["Within 1.5 eV of the Fermi level the density of states, per eV and atom and averaged over about 0.1 eV, is highest (1.58) at the lower end of that range. Within 1.5 eV of the Fermi level it is lowest (0.76) at +1.05 eV."]}, "run_times": {"this_property": ["Our DFT code, r²SCAN single point with density of states (14 atoms, 12×12×12 k-mesh, 21×21×21 k-mesh for the density of states, spin-polarised): 87 min on 16 vCPUs (AMD EPYC)."]}}